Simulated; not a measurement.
{"formula": "Ba5Sb2O2", "space_group": "P4/mmm", "property": "Seebeck coefficient against doping and temperature", "of": {"carriers": "holes"}, "method": {"name": "Boltzmann equation at a constant relaxation time, on HSE06's bands with spin–orbit coupling, as our own script fitted them to its levels and r²SCAN's", "program": "The DFT code and BoltzTraP2 26.3.1", "known_error": "In our tests on 16 doped crystals with gaps under 1 eV in r²SCAN, it missed 66 measured coefficients by 20 μV/K in the median, and nine in ten by under 70. Our checks add no k-points between the lines that a note describes, so a value can occasionally be off by several times what they show, above all where many bands cross near an edge, as in a supercell."}, "notes": ["Each mass is that of one parabolic band with as many holes and the same conductivity or Seebeck coefficient. Those are of the holes alone, and count the undoped crystal's own among them.", "The values without an axis are for grains of all orientations side by side.", "While one sign of carrier conducts, the coefficient depends on how the relaxation time changes with energy, and not on its length. The second set of values has scattering in proportion to the density of states, which in doped crystals missed measurements by more, nearly always falling short, and sometimes had the wrong sign.", "Doping only moves the Fermi level in the static crystal's bands, which is crude at 10²¹ per cm³. Phonon drag and polarons are left out, and whether the crystal can be so doped or so heated isn't calculated.", "The remaining notes are on the crystal's structure and ground state.", "Without spin–orbit coupling, a narrow gap in r²SCAN+rVV10 of a compound of Sb, Te, Hg or Tl can be too wide as well as too narrow.", "With spin–orbit coupling a gap in r²SCAN+rVV10 is usually too narrow, so it needn't be nearer the real one than the gap without."], "caution": "Some of these results are doubtful; see the notes after them.", "values": {"net_doping_per_cm3": [1e+18, 1e+19, 1e+20, 1e+21], "seebeck_coefficient_microvolt_per_K": {"300 K": [325, 154, 68, null], "600 K": [451, 265, 124, 41], "900 K": [386, 337, 172, 65]}, "seebeck_coefficient_with_scattering_by_density_of_states_microvolt_per_K": {"300 K": [259, 87, 16, null], "600 K": [357, 170, 41, -29], "900 K": [282, 232, 75, -25]}, "seebeck_coefficient_by_axis_microvolt_per_K": {"a": {"300 K": [322, 150, 66, null], "600 K": [446, 259, 122, 39], "900 K": [442, 334, 170, 63]}, "c": {"300 K": [342, 173, 76, null], "600 K": [475, 288, 132, 48], "900 K": [222, 350, 180, 73]}}, "conductivity_over_relaxation_time_1e18_per_ohm_m_s": {"300 K": [0.1, 0.92, 6.7, null], "600 K": [0.081, 0.77, 6.2, 30], "900 K": [0.082, 0.64, 5.4, 28]}, "conductivity_over_relaxation_time_by_axis_1e18_per_ohm_m_s": {"a": {"300 K": [0.13, 1.1, 7.7, null], "600 K": [0.098, 0.93, 7.2, 34], "900 K": [0.092, 0.75, 6.2, 31]}, "c": {"300 K": [0.049, 0.48, 4.8, null], "600 K": [0.047, 0.46, 4.3, 22], "900 K": [0.063, 0.41, 3.8, 20]}}, "undoped_seebeck_coefficient_microvolt_per_K": {"300 K": 13, "600 K": -20, "900 K": -32}, "undoped_seebeck_coefficient_with_scattering_by_density_of_states_microvolt_per_K": {"300 K": 103, "600 K": -33, "900 K": -84}, "undoped_seebeck_coefficient_by_axis_microvolt_per_K": {"a": {"300 K": 478, "600 K": 240, "900 K": 154}, "c": {"300 K": -766, "600 K": -410, "900 K": -294}}, "undoped_conductivity_over_relaxation_time_1e18_per_ohm_m_s": {"300 K": 1.5e-06, "600 K": 0.0031, "900 K": 0.053}, "undoped_conductivity_over_relaxation_time_by_axis_1e18_per_ohm_m_s": {"a": {"300 K": 1.4e-06, "600 K": 0.0028, "900 K": 0.046}, "c": {"300 K": 1.7e-06, "600 K": 0.0037, "900 K": 0.066}}, "undoped_carriers_of_each_sign_per_cm3": {"300 K": 7500000000000.0, "600 K": 1.8e+16, "900 K": 3.7e+17}, "fermi_level_below_the_valence_band_top_eV": {"300 K": [-0.03, 0.05, 0.2, null], "600 K": [-0.13, 0.0, 0.17, 0.49], "900 K": [-0.26, -0.09, 0.13, 0.45]}, "conductivity_mass_in_electron_masses": {"300 K": [0.28, 0.31, 0.42, null], "600 K": [0.35, 0.37, 0.45, 0.94], "900 K": [0.43, 0.44, 0.52, 1.0]}, "seebeck_mass_in_electron_masses": {"300 K": [0.27, 0.29, 0.5, null], "600 K": [0.36, 0.38, 0.51, 0.69], "900 K": [0.45, 0.46, 0.54, 0.74]}, "highest_power_factor_over_relaxation_time_1e10_W_per_m_K2_s": {"300 K": 3.1, "600 K": 9.7, "900 K": 17}, "doping_at_that_power_factor_per_cm3": {"300 K": 1e+20, "600 K": 1e+20, "900 K": 2e+20}, "seebeck_coefficient_at_that_power_factor_microvolt_per_K": {"300 K": 67, "600 K": 114, "900 K": 139}, "with_a_coefficient_of_at_least_100_microvolt_per_K": {"highest_power_factor_over_relaxation_time_1e10_W_per_m_K2_s": {"300 K": 2.6}, "doping_at_that_power_factor_per_cm3": {"300 K": 3e+19}, "seebeck_coefficient_at_that_power_factor_microvolt_per_K": {"300 K": 101}}, "gap_of_these_bands_eV": 0.68}, "structure": {"cell": {"a": 5.334, "c": 10.475}, "sites": [["Ba", "1a", 0, 0, 0], ["Ba", "4i", 0, 0.5, 0.2817], ["Sb", "1c", 0.5, 0.5, 0], ["Sb", "1d", 0.5, 0.5, 0.5], ["O", "2g", 0, 0, 0.2432]], "relaxed_in": "r²SCAN+rVV10", "starting_structure": "a calculated one from the Alexandria database"}, "ground_state": {"method": "r²SCAN+rVV10", "program": "dft", "energy_above_hull_meV_per_atom": 42, "magnetic_order": "none"}, "notes_on_the_results": {"notes": ["The bands are r²SCAN's, corrected by a fit to HSE06's own levels at 37 k-points. Near the edges the fit misses a point that is left out of it by about 2 meV, on average.", "The bands have a gap of 0.68 eV, against a gap of 0.45 eV in r²SCAN with spin–orbit coupling. HSE06 was made self-consistent on a thin k-mesh, which can widen a narrow gap by about 0.05 eV.", "Within 0.3 eV of their top, the valence bands have maxima at Γ (one valley) and at Γ (one valley, 0.13 eV lower).", "The sums count the calculated bands' states within 1.2 eV of the band edges, with BoltzTraP2's limit on the Fermi function's argument (fd._FD_XMAX) set to 60. For the second set, our script finds the mean squared velocity at each energy in bins of 0.005 meV, on up to eight randomly shifted k-meshes.", "BoltzTraP2 interpolated the bands from 297 k-points that symmetry leaves distinct, and misses further points near the edges by about 1 meV. The crystal's lattice planes lie up to 10.5 Å apart, so each k-point near a band edge was put on a line of 16 across the zone, at right angles to those planes. As a check, the sums were repeated with lines of half as many, and with a Fourier series that is smoother from one line to the next, each time with other random shifts. That changes the given tables of Seebeck coefficients and conductivities by 4% or less, with a coefficient's size taken as at least 86 μV/K and at most 500.", "The undoped crystal's own electrons and holes change the coefficient by 10 μV/K or more up to 10¹⁸ per cm³ at 900 K, and the second set's often at heavier doping and lower temperature too. Those values hang on the gap, and on giving electrons and holes the same relaxation time.", "The undoped values hang on the gap, and the coefficient above all on the assumption that electrons and holes have the same relaxation time. At 300 and 600 K they hold only for a perfect crystal, since a real one's defects can outnumber so few carriers.", "A null Seebeck coefficient at one doping is where the Fermi level would lie over 0.5 eV beyond the gap, which wasn't calculated.", "The highest power factor is sought among the dopings of 10¹⁷ to 10²¹ per cm³ that give the coefficient the carriers' own sign, and leave the Fermi level within 0.5 eV of the gap. At 300 K its coefficient is under 100 μV/K in size, so the carriers' own conduction of heat would leave a poor thermoelectric."]}, "run_times": {"this_property": ["r²SCAN single point, 2 runs (9 atoms): 7 s (36 k-points) and 13 s (128 k-points) on 4 vCPUs (AMD EPYC).", "r²SCAN single point with band energies, 2 runs (9 atoms, 72 k-points): 10 s (bands at 3 k-points) and 21 s (bands at 63 k-points) on 4 vCPUs (AMD EPYC).", "r²SCAN+SOC single point with band energies, 4 runs (9 atoms, 64 k-points): from 15 s (bands at 31 k-points) to 23 s (bands at 24 k-points) on 16 vCPUs (Intel Xeon), summing to 70 s.", "r²SCAN+SOC single point with band energies (9 atoms, 64 k-points, bands at 3 k-points): 19 s on 4 vCPUs (Intel Xeon).", "Gaussian-process model of a hybrid's correction to the bands, 3 runs: 1 s each on 4 vCPUs (Intel Xeon), summing to 3 s.", "HSE06+SOC single point with band energies, 2 runs (9 atoms, 18 k-points, light settings): 74 s (bands at 13 k-points) and 2.2 min (bands at 18 k-points) on 16 vCPUs (Intel Xeon).", "r²SCAN+SOC single point with band energies, 2 runs (9 atoms, 64 k-points, bands at 122 k-points): 74 s to 2.9 min each on 16 vCPUs (Intel Xeon).", "BoltzTraP2, band interpolation and Boltzmann transport, 3 runs (9 atoms, 8 bands): from 12 s (168 irreducible k-points) to 14 s (297 irreducible k-points) on 4 vCPUs (AMD EPYC), summing to 38 s.", "BoltzTraP2, band interpolation and search for valleys (9 atoms, 8 bands, 59 irreducible k-points): 4 s on 4 vCPUs (AMD EPYC).", "Together these used 2.4 vCPU-hours."]}}